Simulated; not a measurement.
{"formula": "Cs2HfIBr5", "space_group": "I4mm", "property": "spin–orbit splittings at the band edges", "method": {"name": "r²SCAN with spin–orbit coupling", "program": "dft", "known_error": "In our tests on 11 semiconductors with no atom heavier than tellurium, r²SCAN's split-off energies were typically 5% under the measured ones (in Carrier and Wei, arXiv:cond-mat/0403409), while its gaps are usually too narrow, and its spin splittings have had only one test against measurement (Sakano et al., arXiv:1205.3005)."}, "notes": ["The bands, and so the gap, were made self-consistent with spin–orbit coupling, with no atom moved.", "The remaining notes are on the crystal's structure and ground state.", "The gap of a halide in r²SCAN+rVV10 is typically 25 to 35% too narrow, by our tests.", "With spin–orbit coupling a gap in r²SCAN+rVV10 is usually too narrow, so it needn't be nearer the real one than the gap without."], "caution": "Some of these results are doubtful; see the notes after them.", "values": {"r²SCAN_gap_without_the_coupling_eV": 3.04, "r²SCAN_gap_with_the_coupling_eV": 2.75, "valence_top_at": "Γ", "conduction_bottom_at": "Γ", "valence_spin_splitting_meV": 0, "valence_spin_splitting_coefficient_α_eV_Å": "under 0.05", "conduction_spin_splitting_meV": 0, "conduction_spin_splitting_coefficient_α_eV_Å": "under 0.05"}, "structure": {"cell": {"a": 7.741, "c": 10.916}, "sites": [["Cs", "4b", 0, 0.5, 0], ["Hf", "2a", 0, 0, 0.2472], ["I", "2a", 0, 0, 0.5091], ["Br", "2a", 0, 0, 0.0084], ["Br", "8c", 0.2384, 0.2384, 0.2513]], "relaxed_in": "r²SCAN+rVV10", "starting_structure": "a calculated one from the Alexandria database"}, "ground_state": {"method": "r²SCAN+rVV10", "program": "dft", "energy_above_hull_meV_per_atom": 7, "magnetic_order": "none"}, "notes_on_the_results": {"notes": ["Without the coupling, the valence edge at Γ has three levels within 349 meV. With it, the second pair of levels there lies 224 meV lower than the first, and the third 668 meV lower. The closest fit to one threefold level has a split-off energy of 465 meV. That doesn't count as a value, since levels so far apart may be unrelated, and fit by chance.", "Without the coupling, the conduction edge isn't a threefold level that lies clear of the other bands, so it gets no split-off energy.", "Spins at the valence edge: the band's two branches lie within 1 meV of each other. Near Γ they have no splitting that is linear in k, or one with a coefficient under 0.05 eV Å. The fit gives about 0.022, which is too small to be resolved here.", "Spins at the conduction edge: the band's two branches lie within 1 meV of each other. Near Γ they have no splitting that is linear in k, or one with a coefficient under 0.05 eV Å. The fit gives about 0.036, which is too small to be resolved here."]}, "run_times": {"this_property": ["r²SCAN single point, 2 runs (9 atoms): 8 s (3×3×3 k-mesh) and 14 s (5×5×5 k-mesh) on 4 vCPUs (AMD EPYC).", "r²SCAN single point with band energies, 2 runs (9 atoms, 3×3×3 k-mesh): 8 s (bands at 15 k-points) and 11 s (bands at 38 k-points) on 4 vCPUs (AMD EPYC).", "r²SCAN+SOC single point with band energies (9 atoms, 3×3×3 k-mesh, with a search for the band edges over many further k-points): 19 s on 16 vCPUs (AMD EPYC).", "Together these used 7.8 vCPU-minutes."]}}